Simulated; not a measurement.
{"formula": "KO3", "space_group": "I4/mcm", "property": "infrared spectrum", "method": {"name": "r²SCAN, from the harmonic vibrations at Γ and the Born charges, with those charges from Berry phases, and with the electronic permittivity in HSE06", "program": "dft", "known_error": "In our tests of r²SCAN on 200 measured infrared and Raman lines of 41 crystals, half of the frequencies were within 1.6% and nine in ten within 7%, soft ones worst, but no intensity was compared with a measurement; none of those tests was on a magnet."}, "notes": ["In our tests HSE06's electronic permittivity was 5% below the measured one in MnO, and 7 to 25% below PBEsol+U's in four oxides.", "By symmetry, the optical modes are 3A1g + 3B1g + 4B2g + 5Eg, seen in Raman spectra alone; 3A2u + 7Eu, seen in infrared spectra alone; and A1u + 4A2g + 2B1u + B2u, seen in neither.", "Only a few kinds of bond are examined in naming a mode's motion, so it may also stretch others.", "The lines are at their harmonic, transverse frequencies. Stability away from Γ wasn't calculated. Intensities are areas, averaged over directions and for a mole of the formula as it's written. A relative one has the largest as 100, and is null where symmetry forbids the line. Brackets give the direction of the field that is absorbed. Only the main shares of the kinetic energy are given.", "The remaining notes are on the crystal's structure and ground state.", "Where the moments lie on non-metals, the gap in r²SCAN can be far narrower than a hybrid functional's.", "r²SCAN can choose the wrong magnetic order, or give one to a crystal that really has none."], "values": {"infrared_active_lines": 10, "strongest_line_cm-1": 887, "its_intensity_km_per_mol": 483, "total_intensity_km_per_mol": 713, "highest_polar_longitudinal_frequency_cm-1": 1079, "lines": [{"frequency_cm-1": 68, "symmetry": "Eg", "relative_intensity": null, "raman_active": true, "kinetic_energy": "O 78%, K 22%", "motion": "shifts O₃ groups"}, {"frequency_cm-1": 70, "symmetry": "B1u", "relative_intensity": null, "raman_active": false, "kinetic_energy": "O 100%", "motion": "shifts O₃ groups"}, {"frequency_cm-1": 90, "symmetry": "A2u (∥ c)", "relative_intensity": 0, "raman_active": false, "kinetic_energy": "O 71%, K 29%", "motion": "turns O₃ groups"}, {"frequency_cm-1": 92, "symmetry": "A2g", "relative_intensity": null, "raman_active": false, "kinetic_energy": "O 99%", "motion": "shifts O₃ groups"}, {"frequency_cm-1": 93, "symmetry": "Eg", "relative_intensity": null, "raman_active": true, "kinetic_energy": "K 93%"}, {"frequency_cm-1": 98, "symmetry": "B1g", "relative_intensity": null, "raman_active": true, "kinetic_energy": "O 100%", "motion": "shifts O₃ groups"}, {"frequency_cm-1": 105, "symmetry": "Eu (⊥ c)", "relative_intensity": 0, "raman_active": false, "kinetic_energy": "O 53%, K 47%"}, {"frequency_cm-1": 108, "symmetry": "Eg", "relative_intensity": null, "raman_active": true, "kinetic_energy": "K 58%, O 42%"}, {"frequency_cm-1": 113, "symmetry": "A2u (∥ c)", "relative_intensity": 0, "raman_active": false, "kinetic_energy": "K 92%"}, {"frequency_cm-1": 118, "symmetry": "A1g", "relative_intensity": null, "raman_active": true, "kinetic_energy": "O 100%", "motion": "shifts O₃ groups"}, {"frequency_cm-1": 125, "symmetry": "Eu (⊥ c)", "relative_intensity": 14, "raman_active": false, "kinetic_energy": "O 50%, K 50%"}, {"frequency_cm-1": 126, "symmetry": "B2g", "relative_intensity": null, "raman_active": true, "kinetic_energy": "O 76%, K 24%", "motion": "shifts O₃ groups"}, {"frequency_cm-1": 132, "symmetry": "B2u", "relative_intensity": null, "raman_active": false, "kinetic_energy": "O 100%", "motion": "turns O₃ groups"}, {"frequency_cm-1": 132, "symmetry": "A2g", "relative_intensity": null, "raman_active": false, "kinetic_energy": "K 56%, O 44%"}, {"frequency_cm-1": 138, "symmetry": "Eg", "relative_intensity": null, "raman_active": true, "kinetic_energy": "O 93%", "motion": "turns O₃ groups"}, {"frequency_cm-1": 147, "symmetry": "Eu (⊥ c)", "relative_intensity": 0, "raman_active": false, "kinetic_energy": "O 59%, K 41%", "motion": "shifts O₃ groups"}, {"frequency_cm-1": 166, "symmetry": "A1u", "relative_intensity": null, "raman_active": false, "kinetic_energy": "O 100%", "motion": "turns O₃ groups"}, {"frequency_cm-1": 178, "symmetry": "Eg", "relative_intensity": null, "raman_active": true, "kinetic_energy": "O 80%, K 20%"}, {"frequency_cm-1": 180, "symmetry": "B2g", "relative_intensity": null, "raman_active": true, "kinetic_energy": "K 76%, O 24%"}, {"frequency_cm-1": 180, "symmetry": "B1g", "relative_intensity": null, "raman_active": true, "kinetic_energy": "O 100%", "motion": "turns O₃ groups"}, {"frequency_cm-1": 182, "symmetry": "A2u (∥ c)", "relative_intensity": 16, "raman_active": false, "kinetic_energy": "O 66%, K 34%"}, {"frequency_cm-1": 185, "symmetry": "Eu (⊥ c)", "relative_intensity": 11, "raman_active": false, "kinetic_energy": "O 83%, K 17%", "motion": "turns O₃ groups"}, {"frequency_cm-1": 192, "symmetry": "A2g", "relative_intensity": null, "raman_active": false, "kinetic_energy": "O 57%, K 43%"}, {"frequency_cm-1": 193, "symmetry": "B1u", "relative_intensity": null, "raman_active": false, "kinetic_energy": "O 100%", "motion": "turns O₃ groups"}, {"frequency_cm-1": 645, "symmetry": "Eu (⊥ c)", "relative_intensity": 5, "raman_active": false, "kinetic_energy": "O 100%", "motion": "bends O₃ groups"}, {"frequency_cm-1": 648, "symmetry": "A1g", "relative_intensity": null, "raman_active": true, "kinetic_energy": "O 100%", "motion": "bends O₃ groups"}, {"frequency_cm-1": 648, "symmetry": "B2g", "relative_intensity": null, "raman_active": true, "kinetic_energy": "O 100%", "motion": "bends O₃ groups"}, {"frequency_cm-1": 870, "symmetry": "B1g", "relative_intensity": null, "raman_active": true, "kinetic_energy": "O 100%", "motion": "stretches O–O antisymmetrically"}, {"frequency_cm-1": 874, "symmetry": "A2g", "relative_intensity": null, "raman_active": false, "kinetic_energy": "O 100%", "motion": "stretches O–O antisymmetrically"}, {"frequency_cm-1": 887, "symmetry": "Eu (⊥ c)", "relative_intensity": 100, "raman_active": false, "kinetic_energy": "O 100%", "motion": "stretches O–O antisymmetrically"}, {"frequency_cm-1": 1076, "symmetry": "B2g", "relative_intensity": null, "raman_active": true, "kinetic_energy": "O 100%", "motion": "stretches O–O symmetrically"}, {"frequency_cm-1": 1079, "symmetry": "Eu (⊥ c)", "relative_intensity": 0, "raman_active": false, "kinetic_energy": "O 100%", "motion": "stretches O–O symmetrically"}, {"frequency_cm-1": 1084, "symmetry": "A1g", "relative_intensity": null, "raman_active": true, "kinetic_energy": "O 100%", "motion": "stretches O–O symmetrically"}]}, "structure": {"cell": {"a": 8.614, "c": 7.066}, "sites": [["K", "4a", 0, 0, 0.25], ["K", "4b", 0, 0.5, 0.25], ["O", "8h", 0.22, 0.72, 0], ["O", "16k", 0.0665, 0.7507, 0]], "relaxed_in": "r²SCAN", "starting_structure": "a measured one from the Crystallography Open Database"}, "ground_state": {"method": "r²SCAN", "program": "dft", "energy_above_hull_meV_per_atom": 45, "magnetic_order": "antiferromagnetic"}, "notes_on_the_results": {"notes": ["The Born charges, as means over directions and each element's atoms, are 1.15 for K and −0.38 for O. A line's dipole needn't follow from the mean Born charges, since their principal values run from −1.51 to 1.87 for O."]}, "run_times": {"this_property": ["r²SCAN finite-difference Γ-point phonons with their ground state (16 atoms, 4×4×4 k-mesh, spin-polarised): 8 s on one H100 GPU.", "r²SCAN single point with Berry-phase polarisation, 8 runs (16 atoms, 4×4×4 k-mesh, spin-polarised): 9 to 37 s each on 4 vCPUs (Intel Xeon), summing to 3.2 min.", "r²SCAN single point with Berry-phase polarisation, 4 runs (16 atoms, 4×4×4 k-mesh, spin-polarised): 5 to 12 s each on 16 vCPUs, summing to 33 s.", "HSE06 single point (16 atoms, 3×3×3 k-mesh, spin-polarised): 15 s on 16 vCPUs (AMD EPYC).", "HSE06 DFPT permittivity and Born charges with their ground state (16 atoms, 3×3×3 k-mesh, further k-points of its own for the field's response, spin-polarised): 1.9 min on 32 vCPUs (AMD EPYC).", "Together these used 85 vCPU-minutes and 8 s of an H100."]}}